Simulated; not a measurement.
{"formula": "AgIn(SO4)2", "space_group": "C2/m", "property": "point defect", "of": {"defect": "interstitial H"}, "method": {"name": "HSE06 supercell at one k-point, with the atoms held where r²SCAN left them after a search in PBEsol, and corrected for its size", "program": "VASP 6.6.1, with our DFT code for the band gap and the permittivities, and pydefect 0.10.1 for the correction", "known_error": "Hydrogen's levels were 0.09 eV from measured ones on average in eight semiconductors, though in wide gaps it came out deep where a shallow state is also seen."}, "notes": ["Charges from +1 to −1 were calculated, in a supercell of 96 atoms whose images lie 11.1 Å apart. There, at one mean-value k-point, away from Γ, VASP relaxed twelve defect structures with PBEsol, and then, with r²SCAN, the best at each charge that the defect held. A relaxation stops, often at its first step in the second functional, once it is predicted to gain under 4 meV more in the first or 8 meV in the second, and that gain is counted. One that runs out of steps may have up to 50 meV left. The size correction (after Kumagai and Oba) uses a static permittivity of 5.7 to 12.8 by axis.", "Only its likeliest places were calculated, so a lower one may have been missed. Only the nearest neighbours are listed, so longer bonds may be left out.", "The remaining notes are on the crystal's structure and ground state.", "r²SCAN puts Cu's and Ag's filled d levels too high, so such a compound's gap is typically 0.8 to 1.5 eV too narrow, and can close."], "caution": "Some of these results are doubtful; see the notes after them.", "values": {"host_band_gap_eV": 4.31, "stable_charges": [1, -1], "transition_levels": [{"charges": "+1/-1", "above_valence_band_eV": 3.17, "below_conduction_band_eV": 1.14}]}, "structure": {"cell": {"a": 8.226, "b": 5.336, "c": 7.407, "beta": 89.82}, "sites": [["Ag", "2a", 0, 0, 0], ["In", "2c", 0, 0, 0.5], ["S", "4i", 0.359, 0, 0.2761], ["O", "4i", 0.2519, 0, 0.4375], ["O", "4i", 0.2747, 0, 0.1057], ["O", "8j", 0.0336, 0.2733, 0.711]], "relaxed_in": "r²SCAN", "starting_structure": "a calculated one, made by putting other elements into a structure from the Materials Project or the Crystallography Open Database and relaxing it with the learned potential PET-OMat"}, "ground_state": {"method": "r²SCAN", "program": "our DFT code", "energy_above_hull_meV_per_atom": 4, "magnetic_order": "none"}, "notes_on_the_results": {"notes": ["VASP then ran HSE06 on four of the defect's structures and on the perfect cell, with the atoms held. Those are the states that were stable in r²SCAN or might become so, and the hybrid hasn't tested any other charge. The valence-band top is the perfect cell's highest level, moved by r²SCAN's step from its k-point to the true top, and the gap of 4.3 eV is HSE06's by our DFT code.", "As the Fermi level rises through the gap, the defect's charge goes from +1 to −1. (+1/−1) lies 3.17 eV above the valence-band top and 1.14 eV below the conduction-band bottom. It takes more than one electron at once (negative U), and there the charge 0 lies 0.80 eV higher.", "Counting from the valence-band top, the study from r²SCAN's energies, in the same gap, has (+1/−1) at 3.01 eV.", "At a charge of +1, it has 1 O at 1.05 Å. At a charge of −1, it has 1 In at 1.78 Å and 1 Ag at 1.82 Å, and 4 O atoms have moved 0.8 to 0.9 Å off their sites.", "HSE06 often makes so wide a gap too narrow, by a few tenths of an eV or, in the widest, by over 2 eV, so levels may lie further from one edge or both than is given, and one just inside the true gap may be missed."]}, "run_times": {"this_property": ["Our DFT code, r²SCAN single point (12 atoms, 63 k-points): 12 s on 4 vCPUs (Intel Xeon).", "Our DFT code, HSE06 single point with band energies (12 atoms, 63 k-points, bands at 2 k-points): 64 s on 16 vCPUs (Intel Xeon).", "Our DFT code, r²SCAN single point with band energies (12 atoms, 147 k-points, bands at 4 k-points): 20 s on 4 vCPUs (Intel Xeon).", "Our DFT code, r²SCAN DFPT Γ-point phonons, permittivity and Born charges with their ground state (12 atoms, 63 k-points, further k-points of its own for the field's response): 27 s on 16 vCPUs (AMD EPYC).", "pydefect, finite-size charge corrections, 21 runs: 2 to 3 s each on 4 vCPUs, summing to 52 s.", "Its runs, timed or not, include those on the perfect crystal, and the semilocal search for the defect's structures."]}}